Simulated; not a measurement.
{"formula": "CoPt", "space_group": "P4/mmm", "property": "dilute substitutional solute", "of": {"solute": "Si"}, "method": {"name": "r²SCAN supercell, relaxed in a fixed cell and corrected for its strain", "program": "dft", "known_error": "In pure non-magnetic metals, plain r²SCAN missed 22 measured heats of solution by 0.13 eV on average and up to 0.5, 32 changes of volume by 0.6 Å³ and up to 3.8, with transition metals' the worst, and 18 bindings with a vacancy by 0.07 eV and up to 0.2, and all three heats at saturation were 0.3 to 0.7 eV too high; no compound was checked; no magnet was checked in this functional."}, "notes": ["One atom of Si took the place of one of Co or Pt in a ferromagnetic supercell of 64 atoms that repeats every 10.6 Å, and the atoms were relaxed in the fixed cell. Each of two unlike sites was calculated.", "No site between the atoms was calculated. Each relaxation kept its starting symmetry, so a lower form with less would have been missed. Zero-point motion and the entropy of vibrations are left out.", "The values leave out spin–orbit coupling.", "The remaining notes are on the crystal's structure and ground state.", "r²SCAN puts the magnetic metals Cr, Fe and Co too low in energy beside many of their compounds, so one that has been made can seem unstable, most of all where that element is among its competing phases.", "r²SCAN can give a metal moments that are too large, or that the real one lacks, and can choose the wrong order."], "values": {"replaces": "Co", "heat_of_solution_from_its_element_eV": -1.23, "chemical_potential_of_the_replaced_atom_for_that_heat_from_its_element_eV": -0.1, "heat_of_solution_at_saturation_eV": 0.73, "change_of_volume_Å3_per_solute_atom": 3.2}, "structure": {"cell": {"a": 2.675, "c": 3.732}, "sites": [["Co", "1a", 0, 0, 0], ["Pt", "1d", 0.5, 0.5, 0.5]], "relaxed_in": "r²SCAN", "starting_structure": "a measured one from the Crystallography Open Database"}, "ground_state": {"method": "r²SCAN", "program": "dft", "energy_above_hull_meV_per_atom": 2, "magnetic_order": "ferromagnetic"}, "notes_on_the_results": {"notes": ["Its heat of solution on Co is −1.23 eV, counted from Si (space group Fd-3m), so dissolving it gives off heat. That is for the growth of the host that favours the solute most, with a chemical potential, counted from the element at 0 K, of −0.10 eV for Co, in equilibrium with solid CoPt₂ from Alexandria. It would be −0.35 eV on Pt, in the growth that favours each. At saturation the heat on Co is 0.73 eV, with chemical potentials, counted from the elements at 0 K, of −1.96 eV for Si and −0.10 eV for Co, in equilibrium with solid Co₃Pt from the Materials Project and solid Pt₅Si₂ from our own calculations. That heat depends on how stable solid Pt₅Si₂ really is, for which only a predicted structure was used. The higher that is, the less dissolves.", "Relaxing moves the nearest atoms: 8 Pt by 0.08 Å inwards on average; 4 Co by 0.17 Å outwards on average. By the cell's stress and the host's bulk modulus, each atom of Si would swell the crystal by 3.2 Å³, or 24% of a mean atom's volume. The Si has next to no moment. It changes the crystal's net moment by −2.80 μB."]}, "run_times": {"this_property": ["Choice of a supercell: 5 s on 16 vCPUs (Intel Xeon).", "r²SCAN single point, 3 runs (2 atoms, 6,144 k-points, spin-polarised): 11 to 41 s each on 4 vCPUs, summing to 93 s.", "r²SCAN single point, 2 runs (64 atoms, 192 k-points, spin-polarised): 5.4 to 6.2 min each on 16 vCPUs (AMD EPYC).", "r²SCAN relaxation in a fixed cell, 4 runs (64 atoms, 16 k-points, spin-polarised): from 73 s (4 steps) to 2.3 min (6 steps) on 16 vCPUs (AMD EPYC), summing to 6.6 min.", "Together these used 5.0 vCPU-hours.", "Its runs, timed or not, include those on the perfect crystal, but not any shared ones behind its elements' energies and its competing phases."]}}